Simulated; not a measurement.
{"formula": "Sr2MgWO6", "space_group": "C2/m", "property": "electric field gradients and quadrupole couplings", "method": {"name": "r²SCAN", "program": "dft", "known_error": "In our tests on 74 crystals, 83 quadrupole couplings of various elements lay typically 10% from the measured ones, and within 25% four times in five, though small ones can be far off."}, "notes": ["The gradients are for atoms at rest. Vzz is the tensor's principal value of largest size. A coupling is the size of eQVzz/h, for the isotope's tabulated quadrupole moment Q (Stone, IAEA, INDC(NDS)-0833, 2021). A site's number counts its element's sites in the structure's order.", "Spin–orbit coupling is left out, which can move the gradients at and beside W. In our tests it moved some heavy elements' by next to nothing, and Bi's in Bi₂Se₃ by over half.", "We haven't compared a gradient at W with measurement, so the known error doesn't cover it.", "The remaining notes are on the crystal's structure and ground state.", "In a wide-gap oxide of Ti, V, Nb, Ta, Mo or W, the gap in r²SCAN is typically 0 to 15% below the measured edge of absorption, by our tests."], "values": {"sites": {"Sr": {"Vzz_1e21_V_per_m2": -2.17, "asymmetry": 0.5, "isotope": "87Sr", "quadrupole_coupling_size_MHz": 16.0, "highest_NQR_line_MHz": 2.62}, "Mg": {"Vzz_1e21_V_per_m2": 0.105, "asymmetry": 0.62, "Vzz_axis": "along b", "isotope": "25Mg", "quadrupole_coupling_size_MHz": 0.507, "highest_NQR_line_MHz": 0.143}, "W": {"Vzz_1e21_V_per_m2": 1.74, "asymmetry": 0.38}, "O1": {"Vzz_1e21_V_per_m2": -0.82, "asymmetry": 0.78, "isotope": "17O", "quadrupole_coupling_size_MHz": 0.507, "highest_NQR_line_MHz": 0.139}, "O2": {"Vzz_1e21_V_per_m2": 0.73, "asymmetry": 0.23, "isotope": "17O", "quadrupole_coupling_size_MHz": 0.45, "highest_NQR_line_MHz": 0.134}}}, "structure": {"cell": {"a": 9.676, "b": 5.587, "c": 5.618, "beta": 125.43}, "sites": [["Sr", "4i", 0.2502, 0, 0.7478], ["Mg", "2a", 0, 0, 0], ["W", "2d", 0, 0.5, 0.5], ["O", "4i", 0.2593, 0, 0.2106], ["O", "8j", 0.0253, 0.2582, 0.2852]], "relaxed_in": "r²SCAN", "starting_structure": "a calculated one from the Alexandria database"}, "ground_state": {"method": "r²SCAN", "program": "dft", "energy_above_hull_meV_per_atom": 0, "magnetic_order": "none"}, "run_times": {"this_property": ["r²SCAN single point with electric field gradients (10 atoms, 300 k-points): 11 s on 4 vCPUs (AMD EPYC)."]}}